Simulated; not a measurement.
{"formula": "CeSb", "space_group": "P4/mmm", "property": "electric field gradients and quadrupole couplings", "method": {"name": "r²SCAN+rVV10", "program": "dft", "known_error": "In our tests on 74 crystals, none a known magnet or with a U, 83 quadrupole couplings lay typically 10% from the measured ones, but small ones can be far off, and in four salts with nearly degenerate d orbitals Fe's Mössbauer splittings were mostly 1.6 to 3 times too large."}, "notes": ["The gradients are for atoms at rest. Vzz is the tensor's principal value of largest size. A coupling is the size of eQVzz/h, for the isotope's tabulated quadrupole moment Q (Stone, IAEA, INDC(NDS)-0833, 2021).", "Spin–orbit coupling is left out, which can move the gradients at and beside Ce and Sb. In our tests it moved some heavy elements' by next to nothing, and Bi's in Bi₂Se₃ by over half.", "The gradients are those of the magnetic state, whose order, uneven filling of the orbitals or slight distortion can give a site a gradient or an asymmetry that the structure's symmetry forbids. Where it makes a site's atoms differ, the largest is given. An NQR line leaves out the hyperfine field of that order, which would split it.", "The remaining notes are on the crystal's structure and ground state.", "A real form can lie above another if it is made at high pressure or temperature. DFT can also misrank two forms, as r²SCAN puts rutile above anatase, and hcp Co above bcc.", "r²SCAN leaves the 4f electron of trivalent Ce at the Fermi level, which can make an insulator a metal. A partly filled 4f shell has several states in r²SCAN, and a calculation can end in one that is up to 0.1 eV per atom above the lowest.", "r²SCAN+rVV10 can give a metal moments that are too large, or that the real one lacks, and can choose the wrong order."], "caution": "The crystal's structure or ground state is in some doubt; see the notes after the results.", "structure": {"cell": {"a": 4.082, "c": 3.475}, "sites": [["Ce", "1a", 0, 0, 0], ["Sb", "1d", 0.5, 0.5, 0.5]], "relaxed_in": "r²SCAN+rVV10", "starting_structure": "a calculated one from the Materials Project"}, "values": {"sites": {"Ce": {"Vzz_1e21_V_per_m2": null}, "Sb": {"Vzz_1e21_V_per_m2": 22.1, "asymmetry": 0.02, "Vzz_axis": "along c (towards a neighbouring Sb)", "isotope": "121Sb", "quadrupole_coupling_size_MHz": 290, "highest_NQR_line_MHz": 87.0}}}, "ground_state": {"method": "r²SCAN+rVV10", "program": "dft", "energy_above_hull_meV_per_atom": 245, "magnetic_order": "antiferromagnetic", "kind_of_order_is_decided_in_this_method": false}, "notes_on_the_results": {"notes": ["In 10²¹ V/m², Vzz comes out as +2.26 (asymmetry 0.10) at Ce. That isn't given as a value, since the f shell may be partly filled, and this calculation can't be relied on for which of its orbitals are filled.", "By Löwdin's projections, Sb's p orbital along the axis of Vzz holds 1.10 electrons, and the two across it 1.28 each on average. These counts move charge from anions to cations, so they compare only between sites with like neighbours, and to about 0.03 electron. In our tests an imbalance of under 0.2 electron followed the gradient poorly.", "The remaining notes are on the crystal's structure and ground state.", "The crystal lies 245 meV per atom above another structure of this formula, one from the Materials Project in space group Fm-3m.", "The magnetic order is undecided, since the lowest states are too close to rank with confidence.", "In its magnetic order, a distortion strains the crystal by up to 0.4%, which is averaged out in the structure that is given.", "The search for the ground state has two passes, and its times and messages cover both. That descent is used where it ends clearly lower. The competing phases had no such descent, so a magnetic one may have a lower state too, which would raise the crystal against it.", "The filling of the orbitals can lower the symmetry, and so split sites and k-points that would be equivalent. The space group, polarity and names of k-points here are those of the structure with any slight distortion averaged out. To within 0.01 Å, the relaxed atoms themselves have the space group P2/m."]}, "run_times": {"this_property": ["r²SCAN+rVV10 single point with electric field gradients (4 atoms, 8,568 k-points, spin-polarised): 6.5 min on 16 vCPUs (Intel Xeon).", "r²SCAN+rVV10 single point with electric field gradients (4 atoms, 3,332 k-points, spin-polarised): 19 min on 4 vCPUs (Intel Xeon).", "r²SCAN+rVV10 single point (4 atoms, 1,824 k-points, spin-polarised): 14 min on 4 vCPUs (Intel Xeon).", "Together these used 3.9 vCPU-hours."]}}